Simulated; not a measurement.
{"formula": "Ca6Mg5Al2Si11O36", "space_group": "P1", "property": "electric field gradients and quadrupole couplings", "method": {"name": "r²SCAN", "program": "dft", "known_error": "In our tests on 74 crystals, 83 quadrupole couplings of various elements lay typically 10% from the measured ones, and within 25% four times in five, though small ones can be far off."}, "notes": ["The gradients are for atoms at rest. Vzz is the tensor's principal value of largest size. A coupling is the size of eQVzz/h, for the isotope's tabulated quadrupole moment Q (Stone, IAEA, INDC(NDS)-0833, 2021). A site's number counts its element's sites in the structure's order.", "The remaining notes are on the crystal's structure and ground state.", "The gap in r²SCAN is typically 20 to 30% too narrow, by our tests."], "caution": "Some of these results are doubtful; see the notes after them.", "structure": {"cell": {"a": 6.576, "b": 6.573, "c": 15.815, "alpha": 78.02, "beta": 78.24, "gamma": 84.58}, "sites": [["Ca", "1a", 0, 0, 0], ["Ca", "1a", 0.0065, 0.997, 0.6689], ["Ca", "1a", 0.6032, 0.3919, 0.5008], ["Ca", "1a", 0.6076, 0.39, 0.8351], ["Ca", "1a", 0.6089, 0.4003, 0.1651], ["Ca", "1a", 1.0034, 0.9996, 0.3335], ["Mg", "1a", 0.2135, 0.7877, 0.5003], ["Mg", "1a", 0.2137, 0.7908, 0.1664], ["Mg", "1a", 0.3958, 0.6062, 0.3334], ["Mg", "1a", 0.3984, 0.61, 0.9982], ["Mg", "1a", 0.3992, 0.6022, 0.6668], ["Al", "1a", 0.2228, 0.7878, 0.8329], ["Al", "1a", 0.6969, 0.8846, 0.8427], ["Si", "1a", 0.1117, 0.3157, 0.4943], ["Si", "1a", 0.1134, 0.3211, 0.1601], ["Si", "1a", 0.1172, 0.3125, 0.826], ["Si", "1a", 0.4985, 0.0779, 0.3399], ["Si", "1a", 0.4992, 0.0807, 0.0081], ["Si", "1a", 0.5047, 0.0759, 0.6759], ["Si", "1a", 0.684, 0.8888, 0.5067], ["Si", "1a", 0.6845, 0.8933, 0.1742], ["Si", "1a", 0.9245, 0.5046, 0.3275], ["Si", "1a", 0.927, 0.503, 0.6606], ["Si", "1a", 0.931, 0.5064, 0.9903], ["O", "1a", 0.1007, 0.671, 0.2974], ["O", "1a", 0.1042, 0.6686, 0.6311], ["O", "1a", 0.1081, 0.6751, 0.9569], ["O", "1a", 0.1911, 0.0862, 0.1901], ["O", "1a", 0.1955, 0.0828, 0.5248], ["O", "1a", 0.2011, 0.0752, 0.8541], ["O", "1a", 0.277, 0.4931, 0.464], ["O", "1a", 0.2771, 0.4969, 0.7992], ["O", "1a", 0.2797, 0.4974, 0.1301], ["O", "1a", 0.3325, 0.9013, 0.3694], ["O", "1a", 0.333, 0.9025, 0.0365], ["O", "1a", 0.3383, 0.8936, 0.7108], ["O", "1a", 0.4084, 0.312, 0.9775], ["O", "1a", 0.409, 0.3052, 0.6452], ["O", "1a", 0.417, 0.3111, 0.3082], ["O", "1a", 0.4866, 0.725, 0.8668], ["O", "1a", 0.5083, 0.7217, 0.5367], ["O", "1a", 0.5086, 0.7265, 0.2029], ["O", "1a", 0.6311, 0.0761, 0.0891], ["O", "1a", 0.6362, 0.0666, 0.4184], ["O", "1a", 0.6547, 0.0721, 0.7466], ["O", "1a", 0.6686, 0.0286, 0.5843], ["O", "1a", 0.6784, 0.0279, 0.2531], ["O", "1a", 0.683, 0.0357, 0.9249], ["O", "1a", 0.6911, 0.5853, 0.358], ["O", "1a", 0.6941, 0.5846, 0.6916], ["O", "1a", 0.6975, 0.5906, 0.017], ["O", "1a", 0.9162, 0.809, 0.1414], ["O", "1a", 0.9176, 0.8077, 0.4767], ["O", "1a", 0.9367, 0.3675, 0.2486], ["O", "1a", 0.9363, 0.3642, 0.5825], ["O", "1a", 0.9474, 0.3571, 0.9158], ["O", "1a", 0.9552, 0.8034, 0.8108], ["O", "1a", 0.9728, 0.3268, 0.4158], ["O", "1a", 0.9738, 0.3387, 0.0814], ["O", "1a", 0.9772, 0.3268, 0.749]], "relaxed_in": "r²SCAN", "starting_structure": "a calculated one from the Materials Project"}, "values": {"sites": {"Ca1": {"Vzz_1e21_V_per_m2": 3.82, "asymmetry": 0.66, "isotope": "43Ca", "quadrupole_coupling_size_MHz": 3.77, "highest_NQR_line_MHz": 0.77}, "Ca2": {"Vzz_1e21_V_per_m2": 4.97, "asymmetry": 0.63, "isotope": "43Ca", "quadrupole_coupling_size_MHz": 4.91, "highest_NQR_line_MHz": 1.01}, "Ca3": {"Vzz_1e21_V_per_m2": 4.05, "asymmetry": 0.56, "isotope": "43Ca", "quadrupole_coupling_size_MHz": 4.0, "highest_NQR_line_MHz": 0.829}, "Ca4": {"Vzz_1e21_V_per_m2": 5.0, "asymmetry": 0.44, "isotope": "43Ca", "quadrupole_coupling_size_MHz": 4.93, "highest_NQR_line_MHz": 1.04}, "Ca5": {"Vzz_1e21_V_per_m2": 3.51, "asymmetry": 0.58, "isotope": "43Ca", "quadrupole_coupling_size_MHz": 3.46, "highest_NQR_line_MHz": 0.716}, "Ca6": {"Vzz_1e21_V_per_m2": 4.05, "asymmetry": 0.68, "isotope": "43Ca", "quadrupole_coupling_size_MHz": 4.0, "highest_NQR_line_MHz": 0.815}, "Mg1": {"Vzz_1e21_V_per_m2": 0.25, "asymmetry": 0.74, "isotope": "25Mg", "quadrupole_coupling_size_MHz": 1.2, "highest_NQR_line_MHz": 0.331}, "Mg2": {"Vzz_1e21_V_per_m2": 0.39, "asymmetry": 0.75, "isotope": "25Mg", "quadrupole_coupling_size_MHz": 1.86, "highest_NQR_line_MHz": 0.513}, "Mg3": {"Vzz_1e21_V_per_m2": 0.27, "asymmetry": 0.73, "isotope": "25Mg", "quadrupole_coupling_size_MHz": 1.29, "highest_NQR_line_MHz": 0.356}, "Mg4": {"Vzz_1e21_V_per_m2": -0.52, "asymmetry": 0.78, "isotope": "25Mg", "quadrupole_coupling_size_MHz": 2.53, "highest_NQR_line_MHz": 0.692}, "Mg5": {"Vzz_1e21_V_per_m2": 0.28, "asymmetry": 0.48, "isotope": "25Mg", "quadrupole_coupling_size_MHz": 1.36, "highest_NQR_line_MHz": 0.393}, "Al1": {"Vzz_1e21_V_per_m2": -2.9, "asymmetry": 0.63, "Vzz_axis": "towards a neighbouring O", "isotope": "27Al", "quadrupole_coupling_size_MHz": 10.3, "highest_NQR_line_MHz": 2.88}, "Al2": {"Vzz_1e21_V_per_m2": -3.13, "asymmetry": 0.48, "Vzz_axis": "at 27° to its shortest bond (to O)", "isotope": "27Al", "quadrupole_coupling_size_MHz": 11.1, "highest_NQR_line_MHz": 3.19}, "Si1": {"Vzz_1e21_V_per_m2": -4.77, "asymmetry": 0.45}, "Si2": {"Vzz_1e21_V_per_m2": -5.07, "asymmetry": 0.43}, "Si3": {"Vzz_1e21_V_per_m2": -4.17, "asymmetry": 0.47}, "Si4": {"Vzz_1e21_V_per_m2": -4.76, "asymmetry": 0.51}, "Si5": {"Vzz_1e21_V_per_m2": -3.66, "asymmetry": 0.76}, "Si6": {"Vzz_1e21_V_per_m2": 3.56, "asymmetry": 0.9}, "Si7": {"Vzz_1e21_V_per_m2": -4.72, "asymmetry": 0.53}, "Si8": {"Vzz_1e21_V_per_m2": -4.38, "asymmetry": 0.54}, "Si9": {"Vzz_1e21_V_per_m2": -4.9, "asymmetry": 0.45}, "Si10": {"Vzz_1e21_V_per_m2": -4.9, "asymmetry": 0.49}, "Si11": {"Vzz_1e21_V_per_m2": -4.41, "asymmetry": 0.46}, "O1": {"Vzz_1e21_V_per_m2": 4.88, "asymmetry": 0.23, "isotope": "17O", "quadrupole_coupling_size_MHz": 3.02, "highest_NQR_line_MHz": 0.897}, "O2": {"Vzz_1e21_V_per_m2": 5.01, "asymmetry": 0.21, "isotope": "17O", "quadrupole_coupling_size_MHz": 3.1, "highest_NQR_line_MHz": 0.922}, "O3": {"Vzz_1e21_V_per_m2": 5.85, "asymmetry": 0.22, "isotope": "17O", "quadrupole_coupling_size_MHz": 3.62, "highest_NQR_line_MHz": 1.08}, "O4": {"Vzz_1e21_V_per_m2": 4.99, "asymmetry": 0.07, "isotope": "17O", "quadrupole_coupling_size_MHz": 3.09, "highest_NQR_line_MHz": 0.926}, "O5": {"Vzz_1e21_V_per_m2": 4.86, "asymmetry": 0.05, "isotope": "17O", "quadrupole_coupling_size_MHz": 3.01, "highest_NQR_line_MHz": 0.903}, "O6": {"Vzz_1e21_V_per_m2": 7.02, "asymmetry": 0.11, "isotope": "17O", "quadrupole_coupling_size_MHz": 4.34, "highest_NQR_line_MHz": 1.3}, "O7": {"Vzz_1e21_V_per_m2": 4.85, "asymmetry": 0.21, "isotope": "17O", "quadrupole_coupling_size_MHz": 3.0, "highest_NQR_line_MHz": 0.893}, "O8": {"Vzz_1e21_V_per_m2": 5.79, "asymmetry": 0.42, "isotope": "17O", "quadrupole_coupling_size_MHz": 3.58, "highest_NQR_line_MHz": 1.04}, "O9": {"Vzz_1e21_V_per_m2": 4.9, "asymmetry": 0.22, "isotope": "17O", "quadrupole_coupling_size_MHz": 3.03, "highest_NQR_line_MHz": 0.901}, "O10": {"Vzz_1e21_V_per_m2": 4.88, "asymmetry": 0.2, "isotope": "17O", "quadrupole_coupling_size_MHz": 3.02, "highest_NQR_line_MHz": 0.899}, "O11": {"Vzz_1e21_V_per_m2": 4.88, "asymmetry": 0.14, "isotope": "17O", "quadrupole_coupling_size_MHz": 3.02, "highest_NQR_line_MHz": 0.902}, "O12": {"Vzz_1e21_V_per_m2": 5.86, "asymmetry": 0.35, "isotope": "17O", "quadrupole_coupling_size_MHz": 3.62, "highest_NQR_line_MHz": 1.06}, "O13": {"Vzz_1e21_V_per_m2": 4.53, "asymmetry": 0.13, "isotope": "17O", "quadrupole_coupling_size_MHz": 2.8, "highest_NQR_line_MHz": 0.838}, "O14": {"Vzz_1e21_V_per_m2": 4.77, "asymmetry": 0.1, "isotope": "17O", "quadrupole_coupling_size_MHz": 2.96, "highest_NQR_line_MHz": 0.885}, "O15": {"Vzz_1e21_V_per_m2": 4.81, "asymmetry": 0.02, "isotope": "17O", "quadrupole_coupling_size_MHz": 2.98, "highest_NQR_line_MHz": 0.893}, "O16": {"Vzz_1e21_V_per_m2": 4.35, "asymmetry": 0.36, "isotope": "17O", "quadrupole_coupling_size_MHz": 2.7, "highest_NQR_line_MHz": 0.789}, "O17": {"Vzz_1e21_V_per_m2": 4.8, "asymmetry": 0.21, "isotope": "17O", "quadrupole_coupling_size_MHz": 2.97, "highest_NQR_line_MHz": 0.884}, "O18": {"Vzz_1e21_V_per_m2": 4.78, "asymmetry": 0.13, "isotope": "17O", "quadrupole_coupling_size_MHz": 2.96, "highest_NQR_line_MHz": 0.884}, "O19": {"Vzz_1e21_V_per_m2": 7.5, "asymmetry": 0.36, "isotope": "17O", "quadrupole_coupling_size_MHz": 4.64, "highest_NQR_line_MHz": 1.36}, "O20": {"Vzz_1e21_V_per_m2": 7.78, "asymmetry": 0.24, "isotope": "17O", "quadrupole_coupling_size_MHz": 4.82, "highest_NQR_line_MHz": 1.43}, "O21": {"Vzz_1e21_V_per_m2": 5.5, "asymmetry": 0.19, "isotope": "17O", "quadrupole_coupling_size_MHz": 3.41, "highest_NQR_line_MHz": 1.01}, "O22": {"Vzz_1e21_V_per_m2": 7.9, "asymmetry": 0.18, "isotope": "17O", "quadrupole_coupling_size_MHz": 4.89, "highest_NQR_line_MHz": 1.46}, "O23": {"Vzz_1e21_V_per_m2": 7.69, "asymmetry": 0.28, "isotope": "17O", "quadrupole_coupling_size_MHz": 4.76, "highest_NQR_line_MHz": 1.41}, "O24": {"Vzz_1e21_V_per_m2": 5.38, "asymmetry": 0.33, "isotope": "17O", "quadrupole_coupling_size_MHz": 3.33, "highest_NQR_line_MHz": 0.978}, "O25": {"Vzz_1e21_V_per_m2": 4.87, "asymmetry": 0.05, "isotope": "17O", "quadrupole_coupling_size_MHz": 3.02, "highest_NQR_line_MHz": 0.904}, "O26": {"Vzz_1e21_V_per_m2": 4.81, "asymmetry": 0.04, "isotope": "17O", "quadrupole_coupling_size_MHz": 2.97, "highest_NQR_line_MHz": 0.892}, "O27": {"Vzz_1e21_V_per_m2": 4.81, "asymmetry": 0.12, "isotope": "17O", "quadrupole_coupling_size_MHz": 2.98, "highest_NQR_line_MHz": 0.891}, "O28": {"Vzz_1e21_V_per_m2": 4.79, "asymmetry": 0.07, "isotope": "17O", "quadrupole_coupling_size_MHz": 2.97, "highest_NQR_line_MHz": 0.889}, "O29": {"Vzz_1e21_V_per_m2": 4.88, "asymmetry": 0.03, "isotope": "17O", "quadrupole_coupling_size_MHz": 3.02, "highest_NQR_line_MHz": 0.907}, "O30": {"Vzz_1e21_V_per_m2": 7.95, "asymmetry": 0.23, "isotope": "17O", "quadrupole_coupling_size_MHz": 4.92, "highest_NQR_line_MHz": 1.46}, "O31": {"Vzz_1e21_V_per_m2": 7.96, "asymmetry": 0.23, "isotope": "17O", "quadrupole_coupling_size_MHz": 4.93, "highest_NQR_line_MHz": 1.46}, "O32": {"Vzz_1e21_V_per_m2": 8.11, "asymmetry": 0.14, "isotope": "17O", "quadrupole_coupling_size_MHz": 5.02, "highest_NQR_line_MHz": 1.5}, "O33": {"Vzz_1e21_V_per_m2": 5.04, "asymmetry": 0.09, "isotope": "17O", "quadrupole_coupling_size_MHz": 3.12, "highest_NQR_line_MHz": 0.934}, "O34": {"Vzz_1e21_V_per_m2": 7.93, "asymmetry": 0.22, "isotope": "17O", "quadrupole_coupling_size_MHz": 4.91, "highest_NQR_line_MHz": 1.46}, "O35": {"Vzz_1e21_V_per_m2": 8.1, "asymmetry": 0.22, "isotope": "17O", "quadrupole_coupling_size_MHz": 5.01, "highest_NQR_line_MHz": 1.49}, "O36": {"Vzz_1e21_V_per_m2": 8.11, "asymmetry": 0.16, "isotope": "17O", "quadrupole_coupling_size_MHz": 5.02, "highest_NQR_line_MHz": 1.5}}}, "ground_state": {"method": "r²SCAN", "program": "dft", "energy_above_hull_meV_per_atom": 5, "magnetic_order": "none"}, "notes_on_the_results": {"notes": ["By Löwdin's projections, Al1's p orbital along the axis of Vzz holds 0.44 electrons, and the two across it 0.42 each on average; Al2's p orbital along the axis of Vzz holds 0.42 electrons, and the two across it 0.41 each on average. These counts move charge from anions to cations, so they compare only between sites with like neighbours, and to about 0.03 electron. In our tests an imbalance of under 0.2 electron followed the gradient poorly.", "Where the asymmetry is near 1, Vzz's sign and axis say little."]}, "run_times": {"this_property": ["r²SCAN single point with electric field gradients (60 atoms, 60 k-points): 52 s on 16 vCPUs (AMD EPYC).", "r²SCAN single point (60 atoms, 60 k-points): 1.8 min on 16 vCPUs (AMD EPYC).", "Together these used 43 vCPU-minutes."]}}